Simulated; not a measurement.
{"formula": "VRh6Pt5", "space_group": "Cmmm", "property": "relaxed structure and formation energy", "method": {"name": "r²SCAN", "program": "dft", "known_error": "On alloys and other crystals with few anions or none in our tests, it missed measured formation enthalpies by 0.05 eV per atom and volumes by 1.5% on average. Its competing phases and elements may have used any of our builds. Put on one zero, their energies agreed within 0.13 meV per atom in nine of ten, but about one magnetic run in fifty ended in another state."}, "notes": ["A learned potential took the relaxation's first steps, and DFT finished it. No distortion of lower symmetry was looked for, except any that an order of spins or orbitals brings, so the crystal may be unstable against one.", "The values with spin–orbit coupling rest on a further run, with no atom moved. All the others leave it out.", "The hull is built from a list of measured and predicted phases of these elements, in the same method. Most of those were relaxed by a learned potential and then loosely by DFT, which in a few left the potential's cell as it was.", "In our tests the cohesive energies of 22 transition metals missed by 0.4 eV per atom on average, and a compound carries its elements' errors in proportion.", "The states at the Fermi level are averaged over about 0.1 eV.", "A label such as Rh1 counts that element's sites, in the structure's order.", "The formation energy is relative to bcc V, fcc Rh and fcc Pt.", "Our list of phases has no other structure of this formula, so none was compared."], "structure": {"cell": {"a": 3.849, "b": 11.552, "c": 7.694}, "sites": [["V", "2a", 0, 0, 0], ["Rh", "4l", 0, 0.5, 0.2402], ["Rh", "8n", 0, 0.1645, 0.2421], ["Pt", "2d", 0, 0, 0.5], ["Pt", "4i", 0, 0.3401, 0], ["Pt", "4j", 0, 0.3352, 0.5]], "relaxed_in": "r²SCAN", "before_relaxation": {"source": "a calculated one from the Alexandria database", "space_group": "Cmmm", "cell": {"a": 3.882, "b": 11.661, "c": 7.766}, "sites": [["V", "2a", 0, 0, 0], ["Rh", "4l", 0, 0.5, 0.241], ["Rh", "8n", 0, 0.1647, 0.2424], ["Pt", "2d", 0, 0, 0.5], ["Pt", "4i", 0, 0.3401, 0], ["Pt", "4j", 0, 0.3352, 0.5]]}}, "values": {"formation_energy_eV_per_atom": -0.216, "energy_above_hull_meV_per_atom": 21, "cohesive_energy_eV_per_atom": 5.69, "band_gap_eV": 0.0, "states_at_fermi_level_per_eV_per_atom": 1.0, "unenhanced_sommerfeld_coefficient_mJ_per_K2_per_mol_of_atoms": 2.37, "density_g_per_cm3": 15.96, "volume_Å3_per_atom": 14.25, "magnetic_order": "none", "formation_energy_with_spin_orbit_eV_per_atom": -0.219, "band_gap_with_spin_orbit_eV": 0.0, "states_at_fermi_level_with_spin_orbit_per_eV_per_atom": 1.0, "dimensions_of_bonding": 3, "is_polar": false, "nearest_neighbours_Å": {"Rh–Pt": 2.61, "V–Rh": 2.66, "Pt–Pt": 2.71}, "neighbours": {"V": "8 Rh (4 at 2.66 and 4 at 2.67 Å) and 4 Pt at 2.67 Å [cuboctahedron]", "Rh1": "6 Pt (2 at 2.61, 2 at 2.76 and 2 at 2.77 Å), 2 V at 2.67 Å and 4 Rh at 2.70 Å [cuboctahedron]", "Rh2": "1 V at 2.66 Å, 7 Pt at 2.68 to 2.80 Å and 4 Rh (2 at 2.70 and 2 at 2.76 Å) [cuboctahedron]", "Pt1": "4 Pt at 2.71 Å and 8 Rh (4 at 2.75 and 4 at 2.77 Å) [cuboctahedron]", "Pt2": "8 Rh (2 at 2.61, 4 at 2.68 and 2 at 2.75 Å), 2 V at 2.67 Å and 2 Pt at 2.84 Å [cuboctahedron]", "Pt3": "4 Pt (2 at 2.71 and 2 at 2.75 Å) and 8 Rh (6 at 2.76 and 2 at 2.80 Å) [cuboctahedron]"}, "shortest_distances_of_other_pairs_Å": {"V–V": 3.85}, "lowest_mixture_of_other_formulas": [{"formula": "VRh4Pt4", "space_group": "I4/mmm", "share_of_atoms": 0.75, "formation_energy_eV_per_atom": -0.308, "structure_is_from": "our own calculations"}, {"formula": "Rh3Pt", "space_group": "I4/mmm", "share_of_atoms": 0.167, "formation_energy_eV_per_atom": -0.023, "structure_is_from": "the Materials Project"}, {"formula": "RhPt", "space_group": "I4_1/amd", "share_of_atoms": 0.083, "formation_energy_eV_per_atom": -0.029, "structure_is_from": "Alexandria"}], "energy_above_that_mixture_meV_per_atom": 21}, "notes_on_the_results": {"notes": ["No lower state came from starting with parallel or opposed spins."]}, "run_times": {"relaxation_and_ground_state": ["The learned potential PET-OMat, first guess at the structure, which DFT may not use (12 atoms): 12 s on 4 vCPUs (AMD EPYC).", "r²SCAN single point, 19 runs (12 atoms): from 18 s (216 k-points, light settings) to 74 s (216 k-points, spin-polarised, light settings) on 4 vCPUs (Intel Xeon), summing to 14 min.", "r²SCAN single point, 4 runs: from 23 s (12 atoms, 540 k-points) to 45 s (24 atoms, 135 k-points, spin-polarised, light settings) on 16 vCPUs (Intel Xeon), summing to 2.4 min.", "r²SCAN relaxation, 2 runs (12 atoms): 9 s (240 k-points, 5 steps) and 27 s (540 k-points, 4 steps) on 16 vCPUs.", "r²SCAN single point with band energies (12 atoms, 300 k-points, bands at 204 k-points): 16 s on 16 vCPUs (AMD EPYC).", "r²SCAN single point with density of states (12 atoms, 108 k-points, 864-point k-mesh for the density of states): 7 s on 16 vCPUs (AMD EPYC).", "r²SCAN+SOC single point with density of states (12 atoms, 108 k-points, 864-point k-mesh for the density of states): 25 s on 16 vCPUs (AMD EPYC).", "Together these used 2.0 vCPU-hours."]}}